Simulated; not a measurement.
{"subject": "A step of wet etching: the Ge–H bond of GeH₂(GeH₃)–H, attacked in water by HF, with 3 further water molecules", "context": "The cluster is a free molecule that stands for one site of germanium, with no lattice to hold it. The etchant is met in dilute HF. Clusters and etchants are crossed systematically, so this needn't be a workable etch, and one step's rate isn't a film's etch rate.", "cluster_smiles": "[GeH3][GeH2:1][H:2]", "etchant_smiles": "[FH:3]", "numbered_atoms": "1 is the centre, 2 leaves it, and 3 or an atom like it attacks. Protons on N, O, S and halogens are free to move, so the names are of the starting forms.", "total_charge": 0, "method": {"search": "A learned potential (OrbMol-v2), with a correction for the solvent that we fitted to DFT, searched at random for the complexes, intermediates and saddles, with protons passing directly or by way of the other molecules. It kept only paths on which the named etchant breaks the named bond, though a water may bind the centre too, and which leave the cluster's other bonds whole. So an attack by another of the molecules, on another bond or on a capping group may be faster. Most of that search ran on a quicker network that we taught to copy the potential, which then refined the lowest. All structures are closed shells, so no path by way of radicals, or of the solid's own electrons and holes, was searched.", "structures_and_vibrations": "B3LYP-D4 in PySCF, in a C-PCM continuum of water with SMD's radii (but at least 2 Å for metals), then converged the lowest candidates, followed each saddle downhill to both its ends by relaxations in short steps, and gave the vibrations, by differences of its forces. Its basis is def2-SVP on H to F, and def2-TZVP on heavier atoms without the main groups' f functions, with diffuse functions on N, chalcogens and halogens. Every structure, vibration and energy here is from DFT or beyond. ", "energies": "Final energies are single points by PySCF, in the def2-TZVPD basis with density fitting, in SMD's continuum of water at 25 °C, with SMD18's radii for Br and I and at least 2 Å for each metal. Elements past Kr have def2's scalar-relativistic core potentials, and there is no other relativity, no spin–orbit coupling and no counterpoise correction. The second continuum is C-PCM, with 1.2 times the van der Waals radii (1.32 Å for H, and at least 2.4 Å for metals) and no surface tensions. The values in a vacuum are on the same structures. There most ions with two or more negative charges don't bind their last electrons, which only the basis holds in. CCSD(T) is a composite estimate of its basis limit in a vacuum, with ωB97M-V's solvation energy added: Hartree–Fock in quadruple zeta, MP2's correlation extrapolated from triple and quadruple zeta (both by PySCF), and Psi4's DLPNO-CCSD(T) less its local MP2 in triple zeta, with its normal cut-offs, but for a tight one on pairs and looser ones on triples. The bases are jun-cc-pV(n+d)Z for H, B to F and Al to Cl, cc-pwCVnZ for the d block, and aug-cc-pwCVnZ less its highest diffuse shell for the heavier p block, with core potentials from Cu on. The d block's outer cores and the heavier p block's d shells are correlated, and other cores are frozen. On 14 small reactions of ours, the local approximation was 0.014 eV (0.6% of their mean size) from canonical CCSD(T) on average, and at most 0.04 eV (3%), and bound every complex a little too weakly.", "charges_and_bond_orders": "Charges, Wiberg's bond orders (both in intrinsic atomic orbitals) and frontier levels are ωB97M-V's in SMD. Atoms are numbered by their lines in that point's own structure, and angles are in degrees.", "free_energies": "A free energy adds to each method's energy the zero-point and thermal terms of a rigid rotor and harmonic oscillator, with Grimme's free-rotor entropy for soft modes, at 1 mol/L. Each state is the lowest arrangement that was found for it, with no symmetry number or entropy of conformers, so values are for one bond. Changes of conformer and of hydrogen bonds, the moves of protons away from an intermediate's centre or within the reactants' and products' complexes, and a metal's uptake of water are all taken to be fast.", "barriers_and_rates": "The barrier is the largest rise in free energy along the path, from the separate reactants, their complex, or any intermediate that is reached before that rise's top. B3LYP-D4, with estimated thermal terms, judges which minima off the path are so reached. But where such a minimum seemed deep enough to raise the barrier, and its way in lay within about 30 kJ/mol of that top, ωB97M-V at 25 °C settles it for all methods. Every method's barrier is along the path that is lowest by ωB97M-V, which needn't be its own lowest. Rates are Eyring's, with no tunnelling or recrossing. The continuum is that of pure water at 25 °C at every temperature, which is a rough stand-in for a hot or concentrated bath, and its own entropy is counted in the energy. Bringing molecules together costs a gas's entropy here, so a barrier from the separate reactants probably grows too fast with temperature, by roughly 15 kJ/mol in 100 K, and these rates give no reliable activation energy."}, "known_errors": "These calculations missed their check against measurements, in every method. On 31 measured rates of molecules in water, ωB97M-V's barriers are 13 kJ/mol (17%) off on average, which is over a hundredfold in rate. It orders 49 of 53 clearly different pairs of molecules' rates rightly, but its differences are about as far off as the measured ones are large. Against 19 etch rates of Si, Ge and their compounds, each taken as one site's barrier, it's 27 kJ/mol (30%) off, and orders only 16 of 21 clear pairs rightly, so it doesn't predict selectivities. Its 22 activation energies are 30 kJ/mol (51%) too low on average. No molecule tested an oxidation, fluoride's attack on Si, or any bond of Si or Ge but Si–O, and nothing tested HfO₂, ZrO₂, a low-k film or any III–V compound but AlN. For bonds of Ge, ωB97M-V rightly makes SiGe slower than Si in TMAH, but with a barrier 40 kJ/mol (46%) too high. That of Ge in H₂O₂ is 57 (83%) too high, which wrongly makes it slower than Si there, though it really etches far faster. In our own tests, three new searches in place of the one, with an earlier and less thorough way of following them up, moved 102 barriers by 4 kJ/mol (6%) on average, 13 of them by over 10, and by at most 26. Converging and vibrating the structures again in a triple-zeta basis on every atom moved 21 smaller cases' barriers by 1.2 kJ/mol (1.4%) on average, and by at most 4. The forces leave out the grid's response. Adding it, on a finer grid, moved 34 structures' free energies by 0.3 kJ/mol on average (0.4% of a typical barrier), and by at most 3.", "separate_reactants": {"about": "The zero of every level is the cluster alone at 1 mol/L, and the etchant together with its waters at 1 mol/L, each in the continuum.", "cluster": {"centre": "Ge2", "centre's_charge": 0.27, "centre's_neighbours": [{"atoms": "Ge2–H6", "group": "H, which leaves", "length_ang": 1.543, "bond_order": 0.97, "charge": -0.09}, {"atoms": "Ge2–Ge1", "group": "GeH₃", "length_ang": 2.433, "bond_order": 1.0, "charge": 0.27, "angle_from_the_leaving_atom": 111}, {"atoms": "Ge2–H7", "group": "H", "length_ang": 1.543, "bond_order": 0.97, "charge": -0.09, "angle_from_the_leaving_atom": 108}, {"atoms": "Ge2–H8", "group": "H", "length_ang": 1.543, "bond_order": 0.97, "charge": -0.09, "angle_from_the_leaving_atom": 108}], "highest_filled_eV": -9.832, "lowest_empty_eV": 1.434}, "etchant_with_its_waters": {"molecules": "HF + 3 H₂O", "highest_filled_eV": -11.694}}, "mechanism": "direct: no adduct of the new group was found to lie on the path", "lowest_path_found": [{"point": "the reactants' complex", "molecules": "Ge₂H₆ + HF + 3 H₂O", "free_energy_at_25_C_kJ_per_mol": {"ωB97M-V": 29.1, "PBE0-D3(BJ)": 28.1, "r²SCAN-D4": 28.9, "LC-ωPBE-D3(BJ)": 28.2, "CCSD(T)": 31.4, "ωB97M-V in C-PCM": 41.7}, "energy_without_thermal_terms_by_ωB97M-V_kJ_per_mol": -17.2, "centre": "Ge2", "centre's_charge": 0.26, "centre's_neighbours": [{"atoms": "Ge2–H3", "group": "H, which leaves", "length_ang": 1.539, "bond_order": 0.97, "charge": -0.09}, {"atoms": "Ge2–Ge1", "group": "GeH₃", "length_ang": 2.437, "bond_order": 1.0, "charge": 0.26, "angle_from_the_leaving_atom": 111}, {"atoms": "Ge2–H11", "group": "H", "length_ang": 1.543, "bond_order": 0.97, "charge": -0.08, "angle_from_the_leaving_atom": 108}, {"atoms": "Ge2–H12", "group": "H", "length_ang": 1.542, "bond_order": 0.97, "charge": -0.09, "angle_from_the_leaving_atom": 108}]}, {"point": "saddle 1", "what": "Between the two ends of its descents, Ge2–F4 forms, Ge2–H3 breaks, H13 moves from F4 to O5, H17 moves from O6 to H3, H18 moves from O5 to O7 and H19 moves from O7 to O6.", "unstable_mode_per_cm": "1141i", "that_mode_mostly_changes": ["H3–H17", "O6–H17"], "free_energy_at_25_C_kJ_per_mol": {"ωB97M-V": 145.2, "PBE0-D3(BJ)": 140.4, "r²SCAN-D4": 128.8, "LC-ωPBE-D3(BJ)": 147.2, "CCSD(T)": 167.3, "ωB97M-V in C-PCM": 154.5}, "energy_without_thermal_terms_by_ωB97M-V_kJ_per_mol": 99.9, "centre": "Ge2", "centre's_charge": 0.52, "centre's_neighbours": [{"atoms": "Ge2–H3", "group": "H, which leaves", "length_ang": 1.806, "bond_order": 0.46, "charge": -0.23}, {"atoms": "Ge2–Ge1", "group": "GeH₃", "length_ang": 2.436, "bond_order": 0.97, "charge": 0.27, "angle_from_the_leaving_atom": 92}, {"atoms": "Ge2–F4", "group": "F", "length_ang": 2.055, "bond_order": 0.3, "charge": -0.69, "hydrogen_bonds_accepted": 1, "angle_from_the_leaving_atom": 176}, {"atoms": "Ge2–H11", "group": "H", "length_ang": 1.537, "bond_order": 0.94, "charge": -0.08, "angle_from_the_leaving_atom": 91}, {"atoms": "Ge2–H12", "group": "H", "length_ang": 1.535, "bond_order": 0.94, "charge": -0.1, "angle_from_the_leaving_atom": 89}], "other_changing_bonds": [{"atoms": "H3–H17", "length_ang": 1.059, "bond_order": 0.34}, {"atoms": "O6–H17", "length_ang": 1.188, "bond_order": 0.46}, {"atoms": "O6–H19", "length_ang": 1.028, "bond_order": 0.66}, {"atoms": "O7–H19", "length_ang": 1.558, "bond_order": 0.18}]}, {"point": "the products' complex", "molecules": "Ge₂H₅F + H₂ + 3 H₂O", "free_energy_at_25_C_kJ_per_mol": {"ωB97M-V": 13.0, "PBE0-D3(BJ)": 26.4, "r²SCAN-D4": 18.6, "LC-ωPBE-D3(BJ)": 20.6, "CCSD(T)": 17.3, "ωB97M-V in C-PCM": 27.8}, "energy_without_thermal_terms_by_ωB97M-V_kJ_per_mol": -8.9, "centre": "Ge2", "centre's_charge": 0.73, "centre's_neighbours": [{"atoms": "Ge2–H3", "group": "H₂, which leaves", "length_ang": 3.08, "bond_order": 0, "charge": 0.0}, {"atoms": "Ge2–Ge1", "group": "GeH₃", "length_ang": 2.439, "bond_order": 0.97, "charge": 0.28}, {"atoms": "Ge2–F4", "group": "F", "length_ang": 1.847, "bond_order": 0.54, "charge": -0.57, "hydrogen_bonds_accepted": 2}, {"atoms": "Ge2–H11", "group": "H", "length_ang": 1.537, "bond_order": 0.95, "charge": -0.08}, {"atoms": "Ge2–H12", "group": "H", "length_ang": 1.537, "bond_order": 0.95, "charge": -0.08}]}], "barrier": {"at_25_C_kJ_per_mol": {"ωB97M-V": 145.2, "PBE0-D3(BJ)": 140.4, "r²SCAN-D4": 128.8, "LC-ωPBE-D3(BJ)": 147.2, "CCSD(T)": 167.3, "ωB97M-V in C-PCM": 154.5}, "range_over_the_methods_kJ_per_mol": 38.5, "that_range_as_percent_of_ωB97M-V's_barrier": 27, "by_ωB97M-V_it_runs": "from the separate reactants to saddle 1", "its_parts_by_ωB97M-V_kJ_per_mol": {"energy_in_a_vacuum": 132.6, "the_continuum": -32.8, "zero_point_energy": -2.6, "thermal_enthalpy": 0.3, "minus_T_times_entropy": 47.7}, "the_same_rise_by_the_structures'_B3LYP-D4_kJ_per_mol": 145.1}, "rates": [{"celsius": 25, "barrier_by_ωB97M-V_kJ_per_mol": 145.2, "log10_of_the_rate_per_second_with_1_mol_per_L_of_etchant": {"ωB97M-V": -12.6, "PBE0-D3(BJ)": -11.8, "r²SCAN-D4": -9.8, "LC-ωPBE-D3(BJ)": -13.0, "CCSD(T)": -16.5, "ωB97M-V in C-PCM": -14.3}, "log10_of_the_dilute_rate_constant_from_the_separate_reactants_by_ωB97M-V_L_per_mol_s": -12.6}, {"celsius": 80, "barrier_by_ωB97M-V_kJ_per_mol": 154.5, "log10_of_the_rate_per_second_with_1_mol_per_L_of_etchant": {"ωB97M-V": -10.0, "PBE0-D3(BJ)": -9.3, "r²SCAN-D4": -7.6, "LC-ωPBE-D3(BJ)": -10.3, "CCSD(T)": -13.3, "ωB97M-V in C-PCM": -11.4}}], "net_reaction": {"about": "That bond's reaction with the neutral reagent, between separate molecules in the continuum with no explicit water, each at 1 mol/L but for water, which is pure. Against eight measured equilibria, ωB97M-V's net reactions are 28 kJ/mol (109%) too favourable for the four in which HF replaces a borate's OH, and 6 (47%) off on average for the rest. Against the NBS tables (Wagman et al., J. Phys. Chem. Ref. Data 11, Suppl. 2, 1982), ωB97M-V in SMD hydrates a lone HF 14 kJ/mol (43%) too weakly, and a water 4 kJ/mol (16%) too strongly, which by itself makes the side with HF too high.", "smiles": "F + [GeH3][GeH3] >> [F][GeH2][GeH3] + [H][H]", "free_energy_at_25_C_kJ_per_mol": {"ωB97M-V": -30.1, "PBE0-D3(BJ)": -21.7, "r²SCAN-D4": -34.0, "LC-ωPBE-D3(BJ)": -25.3, "CCSD(T)": -22.3, "ωB97M-V in C-PCM": -27.6}, "energy_without_thermal_terms_by_ωB97M-V_kJ_per_mol": -24.3}, "starts_in_the_search": 10723, "series": ["Ge–H, with H or GeH₃ on the centre, in which what changes is the number of GeH₃ groups on the centre", "Ge(GeH₃)–H, with H or OH on the centre, in which what changes is the number of OH groups on the centre", "Ge(GeH₃)–H, with H or F on the centre, in which what changes is the number of F groups on the centre", "GeH₂(GeH₃)–H with each etchant"], "structures_ang": {"the separate cluster": ["Ge -0.333 -0.964 0.664", "Ge 0.333 0.964 -0.664", "H 0.904 -1.778 1.098", "H -1.261 -1.890 -0.148", "H -1.086 -0.516 1.933", "H -0.903 1.782 -1.091", "H 1.267 1.886 0.146", "H 1.079 0.516 -1.937"], "the reactants' complex": ["Ge 1.143 0.127 -2.424", "Ge -1.146 0.584 -1.724", "H -1.168 1.292 -0.357", "F -0.238 1.541 2.556", "O -1.834 -0.690 1.986", "O 0.432 -1.768 0.841", "O 1.628 0.567 1.369", "H 1.283 0.222 -3.958", "H 2.115 1.143 -1.785", "H 1.579 -1.287 -1.988", "H -1.850 1.497 -2.750", "H -1.955 -0.724 -1.610", "H 0.293 -1.917 -0.108", "H -1.400 0.139 2.275", "H -2.100 -1.132 2.807", "H 1.833 1.045 0.549", "H -0.448 -1.488 1.196", "H 1.268 -0.322 1.084", "H 0.566 1.171 2.042"], "saddle 1": ["Ge 1.467 1.253 0.177", "Ge 1.176 -1.045 -0.577", "H 1.244 -1.681 1.113", "F 0.953 -0.340 -2.494", "O -1.568 0.444 -2.114", "O -0.688 -1.197 2.154", "O -2.041 0.366 0.601", "H 0.526 2.210 -0.577", "H 2.921 1.694 -0.100", "H 1.203 1.386 1.691", "H 2.407 -1.878 -0.969", "H -0.190 -1.724 -0.753", "H -0.634 0.201 -2.342", "H -1.943 1.285 0.894", "H -1.677 1.354 -2.427", "H -0.458 -0.683 2.949", "H 0.336 -1.459 1.611", "H -1.822 0.380 -0.368", "H -1.212 -0.567 1.533"], "the products' complex": ["Ge 1.674 0.291 0.503", "Ge 0.620 -1.613 -0.598", "H 3.566 -2.503 -0.479", "F -1.171 -1.169 -0.666", "O -1.501 2.471 1.007", "O -2.168 -0.139 1.834", "O -1.616 1.444 -1.558", "H 1.132 0.403 1.936", "H 1.347 1.565 -0.291", "H 3.195 0.065 0.531", "H 0.929 -1.823 -2.089", "H 0.568 -2.939 0.175", "H -0.561 2.625 1.190", "H -1.533 0.495 -1.338", "H -1.528 2.195 0.059", "H -1.886 -0.610 1.031", "H 3.362 -3.086 -0.923", "H -2.493 1.532 -1.960", "H -1.939 0.797 1.638"]}, "run_times": ["search by a learned potential (OrbMol-v2) plus a model of solvation, 2 runs (11 to 19 atoms): 238 to 1,107 s each on 16 vCPUs (AMD EPYC).", "convergence of saddles, with the descents to their ends, by B3LYP-D4 in C-PCM water, in PySCF (19 atoms): 375 s on 8 vCPUs (AMD EPYC).", "relaxation of the lowest candidates by B3LYP-D4 in C-PCM water, in PySCF, 2 runs (19 atoms): 284 to 296 s each on 8 vCPUs (Intel Xeon).", "vibrations by B3LYP-D4 in C-PCM water, in PySCF, 3 runs (19 atoms): 313 to 469 s each on 16 vCPUs (AMD EPYC, Intel Xeon).", "search by a learned potential (OrbMol-v2) plus a model of solvation, 4 runs (2 to 8 atoms): 11 to 151 s each on 4 vCPUs (AMD EPYC).", "relaxation of the lowest candidates by B3LYP-D4 in C-PCM water, in PySCF, 5 runs (2 to 11 atoms): 12 to 117 s each on 4 vCPUs (AMD EPYC).", "vibrations by B3LYP-D4 in C-PCM water, in PySCF, 5 runs (2 to 11 atoms): 4 to 113 s each on 4 vCPUs (AMD EPYC).", "def2-TZVPD single points in PySCF, in four functionals in SMD water, and in ωB97M-V also in C-PCM and a vacuum, 8 runs (2 to 19 atoms): 5 to 370 s each on 4 vCPUs (AMD EPYC, Intel Xeon)."]}